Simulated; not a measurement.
{"step": "CH3CH(CH3)NCH* + O* → CH3CH(CH3)NC* + OH*", "face": "Ni(111)", "about": "Part of a network of reactions for the thermal atomic layer deposition of Ni on itself. The slab was cut from the crystal at rev-vdW-DF2's lattice (a = 3.497 Å), and is 6.1 Å thick, with its lowest 50% of atoms held. It's a magnet in rev-vdW-DF2, with up to 0.7 μB on an atom, and the learned potentials that proposed its structures take no spin. In rev-vdW-DF2's tests of this slab with Cl, CO and an adatom, a finer k-mesh than the energies' moved an energy of adsorption by up to 0.01 eV (0.8%), a wider cell (where the site was the same) by 0.007 eV (0.4%), and more held layers by 0.01 eV (0.6%), where the percentages are of those energies' mean size. r²SCAN+rVV10 makes the clean slab a stronger magnet than rev-vdW-DF2 does (0.81 μB an atom against 0.65), and can stand apart on it: counted from CH₄ and H₂, it puts a C atom 0.48 eV higher, against at most 0.13 on the pure metals without spin.", "method": "Plane-wave PAW DFT in our DFT code. rev-vdW-DF2 made the structures and vibrations, from starts that learned potentials proposed, and r²SCAN+rVV10, optB88-vdW and RPBE are single points on those structures. optB88-vdW is close kin to rev-vdW-DF2, so their agreement shows little, and RPBE has no dispersion, so it binds large fragments too weakly. A star marks what is adsorbed. Each fragment is alone in its cell on a clean face, where a film that grows is crowded and rough. Energies are electronic, with no zero-point energy unless they say so. The slab is Ni64, with its lowest 32 atoms held, in a cell of 0.85 nm² by 25 Å, with a dipole correction. Its k-mesh is 2×2 shifted for structures and 3×3 shifted for energies, which are extrapolated from a Gaussian smearing of 0.2 eV. Each energy had a search for lower electronic states. rev-vdW-DF2's also tested for a magnet, and the other methods have spin only where it found one. Wavenumbers are with the slab held still, so by the reduced mass the stretch of a bond to one of its atoms is too low, by up to about half where that atom is much the lighter. Reactants and products are each at their lowest found, and apart, from runs that aren't among those timed here. Atoms count as bonded within 1.22 times the sum of their covalent radii plus 0.1 Å, and hollows of different stacking aren't told apart.", "search": "The learned potential PET-MAD began 18 scans and 40 guesses with the bonds half made, and refined the lowest, which it also tried at 24 other places. Another learned potential climbed from 32 copies of the lowest tops. DFT tried 4 of the lowest paths, and a lower one may exist. Moves between sites and conformers are taken to be faster than the step. One calculator jumped between all these structures, which is the likely cause of any warning on its trajectory's energy.", "known_errors": ["Against 15 barriers of small molecules on Ru, Rh, Ir and NiAl, derived from measurements (three are those of functionals that match molecular beams, one of them RPBE), the mean absolute error was 0.41 eV (46% of the mean size) in rev-vdW-DF2, 0.50 (55%) in r²SCAN+rVV10, 0.35 (39%) in optB88-vdW and 0.16 (18%) in RPBE. On average rev-vdW-DF2 put the 7 from the gas 0.56 eV (77%) too low, the 5 splittings on the surface 0.29 eV (31%) too low and the 3 recombinations 0.28 eV (22%) too high. In rev-vdW-DF2, 29 differences between them of over 0.2 eV (0.87 on average) were 58% off, and 86% had the right sign. So rev-vdW-DF2 missed our pass mark (0.2 eV and 25%, with differences under 50% off and 85% right in sign). RPBE met it. Trends between faces are barely tested. No measured case had a halogen, a precursor or a large ligand, or was on Mo or a silicide.", "A random 162 steps were searched again on PET-MAD alone, about three times as hard and from another seed. In rev-vdW-DF2 its top was over 0.1 eV lower (about 14% of a typical barrier) in 24, and that much higher in 11. Only 10 of the lower ones were converged saddles that lead to the products, and those were at most 0.5 eV lower.", "As a test of the program alone, VASP made r²SCAN+rVV10 single points on the same structures for 1099 steps of smaller fragments without spin. Its barriers differed from our DFT code's by a mean 0.004 eV (0.6% of their mean size), and by at most 0.03."], "outcome": "The top is a saddle that was converged on DFT's forces, with a negative curvature along its mode. DFT relaxations from its two sides gave the structures before and after it. Those could stop at 0.05 eV/Å, so either may be a shelf and no true minimum.", "top_above_the_reactants_eV": {"rev-vdW-DF2": 1.33, "r²SCAN+rVV10": 1.33, "optB88-vdW": 1.34, "RPBE": 1.3, "range": "0.04 eV, 3% of their mean size (0.01 eV without RPBE)"}, "reaction_energy_eV": {"rev-vdW-DF2": 0.04, "r²SCAN+rVV10": 0.02, "optB88-vdW": 0.0, "RPBE": -0.24, "range": "0.28 eV, of values near zero (0.04 eV without RPBE)", "signs": "differ, but only by RPBE's"}, "rates": {"about": "By transition-state theory, at kT/h over the highest in free energy of the top and the two sides, with no tunnelling, diffusion or count of equivalent paths. Where two fragments meet, a constant is per site, and is to be multiplied by both coverages. The adsorbate's atoms vibrate harmonically on a rigid slab, with imaginary modes and those under 50 cm⁻¹ raised to that, which understates the entropy of what is loosely bound.", "°C": [200, 300, 400], "forward": {"rev-vdW-DF2_zero_point_change_to_the_top_eV": -0.18, "rev-vdW-DF2_prefactor_over_the_top_at_300_°C_per_s": "3.4e+13", "log10_rate_constant_per_s": {"rev-vdW-DF2": [1.1, 3.4, 5.0], "r²SCAN+rVV10": [1.2, 3.4, 5.0], "optB88-vdW": [1.1, 3.4, 4.9], "RPBE": [1.5, 3.7, 5.2], "range": [0.4, 0.3, 0.3], "range_without_RPBE": [0.1, 0.0, 0.1]}}, "backward": {"rev-vdW-DF2_zero_point_change_to_the_top_eV": -0.14, "rev-vdW-DF2_prefactor_over_the_top_at_300_°C_per_s": "1.9e+12", "log10_rate_constant_per_s": {"rev-vdW-DF2": [0.0, 2.2, 3.7], "r²SCAN+rVV10": [-0.2, 2.0, 3.5], "optB88-vdW": [-0.4, 1.8, 3.3], "RPBE": [-2.6, 0.0, 1.8], "range": [2.6, 2.2, 1.9], "range_without_RPBE": [0.4, 0.4, 0.4]}}}, "in_rev-vdW-DF2": {"apart": {"CH3CH(CH3)NCH*": "C to 2 Ni; N to 2 Ni", "O*": "O to 3 Ni", "CH3CH(CH3)NC*": "C to 3 Ni", "OH*": "O to 3 Ni"}, "along_the_path": {"before": {"eV_against_the_top_on_the_structures_mesh": -1.31, "parting_C1–H2_Å": 1.1, "forming_H2–O14_Å": 4.29, "bonded": "C to 2 Ni; N to 1 Ni; O to 3 Ni"}, "top": {"eV_against_the_top_on_the_structures_mesh": 0.0, "parting_C1–H2_Å": 1.39, "forming_H2–O14_Å": 1.25, "bonded": "C to 3 Ni; N to 1 Ni; O to 3 Ni"}, "after": {"eV_against_the_top_on_the_structures_mesh": -1.1, "parting_C1–H2_Å": 2.54, "forming_H2–O14_Å": 0.98, "bonded": "C to 3 Ni; O to 2 Ni"}}, "at_the_top": {"bonds_to_the_slab_Å": {"C1–Ni(s)": [1.9, 2.17, 2.2], "N3–Ni(s)": [1.91], "O14–Ni(s)": [1.88, 1.94, 2.02]}, "own_bonds_Å": {"C1–H2": 1.39, "C1–N3": 1.27, "N3–C4": 1.47, "C4–C6": 1.52, "C4–C10": 1.53, "H2–O14": 1.25}, "bader_charge_e": -1.01, "bader_charges_e": {"C1": 0.25, "N3": -1.18, "C4": 0.36, "C6": 0.02, "C10": 0.02, "O14": -0.97}, "work_function_eV": {"clean": 5.33, "with_it": 4.37}, "d_band_centre_of_the_bonded_atoms_when_clean_eV": -1.46, "moment_of_the_cell_μB": {"clean": 41.45, "with_it": 40.56}, "largest_move_of_a_slab_atom_Å": 0.16, "wavenumbers_cm-1": "1535i 38 72 93 125 154 192 224 249 295 318 372 384 429 454 502 567 780 895 907 929 989 1085 1107 1148 1260 1280 1298 1344 1364 1422 1424 1435 1446 1539 2908 2921 2930 2988 2999 3020 3025", "structure_Å": "C1 0.00 0.00 1.55; H2 0.67 1.18 1.83; N3 0.11 -1.19 1.99; C4 0.53 -1.74 3.28; H5 0.10 -1.07 4.04; C6 -0.03 -3.14 3.46; H7 0.23 -3.53 4.45; H8 0.40 -3.82 2.70; H9 -1.12 -3.15 3.35; C10 2.06 -1.70 3.39; H11 2.51 -2.34 2.60; H12 2.44 -0.67 3.26; H13 2.38 -2.08 4.37; O14 1.35 2.09 1.32; Ni(s) 0.23 -1.64 0.14; Ni(s) -1.05 0.59 0.08; Ni(s) 1.49 0.56 0.03; Ni(s) 2.72 2.73 0.12; Ni(s) 0.18 2.80 0.03"}}, "run_times": ["a search for a fragment's poses with the learned potential PET-MAD (77 atoms): 997 s on 16 vCPUs (Intel Xeon).", "a search for a step's saddles with the learned potential PET-MAD (78 atoms): 1,632 s on 16 vCPUs (Intel Xeon).", "rev-vdW-DF2 search for a saddle and its ends in our DFT code, with the learned potential PET-MAD choosing the steps, 2 runs (78 atoms): 981 to 3,654 s each on 16 vCPUs (AMD EPYC, Intel Xeon).", "rev-vdW-DF2 relaxation of a slab in our DFT code (64 atoms): 78 s on 16 vCPUs (AMD EPYC).", "rev-vdW-DF2 single point on a slab in our DFT code, with a search for lower electronic states, 3 runs (64 to 78 atoms): 123 to 237 s each on 16 vCPUs (AMD EPYC).", "r²SCAN+rVV10 single point on a slab in our DFT code, with a search for lower electronic states, 2 runs (64 to 78 atoms): 636 to 859 s each on 16 vCPUs (AMD EPYC).", "optB88-vdW single point on a slab in our DFT code, with a search for lower electronic states, 2 runs (64 to 78 atoms): 191 to 463 s each on 16 vCPUs (AMD EPYC, Intel Xeon).", "RPBE single point on a slab in our DFT code, with a search for lower electronic states, 2 runs (64 to 78 atoms): 187 to 203 s each on 16 vCPUs (AMD EPYC, Intel Xeon).", "searches for saddles and their ends with a learned potential, and not DFT (78 atoms): 13 s on one shared H100.", "rev-vdW-DF2 force constants of an adsorbate by finite differences in our DFT code, 3 runs (78 atoms): 912 to 2,328 s each on 16 vCPUs (AMD EPYC, Intel Xeon)."]}